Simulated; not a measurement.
{"formula": "HgPdS2", "space_group": "C2/c", "property": "band gap", "method": {"name": "HSE06, without phonons or spin–orbit coupling, but for the values that name the coupling", "program": "dft", "known_error": "In our tests on nine compounds of Pd, Pt or Ir without moments, none an oxide, fluoride or chloride, HSE06 missed the measured gap by 0.3 eV on average, either way."}, "notes": ["HSE06's band edges were sought on its k-mesh, at points where the ground state's bands lie at or near their edges, and where its own levels pointed to a narrower gap. So a place that symmetry doesn't fix is usually taken from those bands, and is only rough.", "The change that spin–orbit coupling makes to the gap is from HSE06 made self-consistent with it.", "Coordinates of k are in the reciprocal axes of the conventional cell."], "structure": {"cell": {"a": 5.58, "b": 11.936, "c": 5.942, "beta": 106.15}, "sites": [["Hg", "4e", 0, 0.1097, 0.25], ["Pd", "4e", 0, 0.7501, 0.25], ["S", "8f", 0.2562, 0.1172, 0.993]], "relaxed_in": "r²SCAN+rVV10", "starting_structure": "a calculated one from the Alexandria database"}, "values": {"band_gap_eV": 1.9, "gap_type": "indirect", "valence_top_at": "near k = (0.3, 0, −0.38)", "conduction_bottom_at": "near k = (0.27, 1, 0.28)", "least_direct_gap_eV": 2.44, "least_direct_gap_at": "near k = (0.22, 1, 0.33)", "band_gap_with_spin_orbit_eV": 1.89, "least_direct_gap_with_spin_orbit_eV": 2.41}, "ground_state": {"method": "r²SCAN+rVV10", "program": "dft", "energy_above_hull_meV_per_atom": 66, "band_gap_eV": 1.21, "band_gap_with_spin_orbit_eV": 1.22, "magnetic_order": "none"}, "run_times": {"this_property": ["HSE06 single point with band energies, 2 runs (8 atoms): 10 s (3×3×3 k-mesh, bands at 3 k-points) and 18 s (90 k-points, bands at 7 k-points) on 16 vCPUs (AMD EPYC).", "HSE06+SOC single point with band energies (8 atoms, 3×3×3 k-mesh, bands at 3 k-points): 88 s on 16 vCPUs (Intel Xeon).", "Together these used 31 vCPU-minutes."]}}